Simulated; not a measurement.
{"formula": "CsRhTe2", "space_group": "R-3m", "property": "spin–orbit splittings at the band edges", "method": {"name": "r²SCAN with spin–orbit coupling", "program": "dft", "known_error": "In our tests on 11 semiconductors with no atom heavier than tellurium, r²SCAN's split-off energies were typically 5% under the measured ones (in Carrier and Wei, arXiv:cond-mat/0403409), while its gaps are usually too narrow, and its spin splittings have had only one test against measurement (Sakano et al., arXiv:1205.3005)."}, "notes": ["The bands, and so the gap, were made self-consistent with spin–orbit coupling, with no atom moved.", "The crystal has an inversion, which with time reversal keeps every level twofold, so no band's spins are split.", "Coordinates of k are in the reciprocal axes of the conventional cell.", "The remaining notes are on the crystal's structure and ground state.", "Without spin–orbit coupling, a narrow gap in r²SCAN+rVV10 of a compound of Sb, Te, Hg or Tl can be too wide as well as too narrow.", "With spin–orbit coupling a gap in r²SCAN+rVV10 is usually too narrow, so it needn't be nearer the real one than the gap without."], "values": {"r²SCAN_gap_without_the_coupling_eV": 0.85, "r²SCAN_gap_with_the_coupling_eV": 0.62, "valence_top_at": "Γ", "conduction_bottom_at": "near k = (0.24, 0, 0.74)", "valence_spin_splitting_meV": 0, "valence_spin_splitting_coefficient_α_eV_Å": 0, "conduction_spin_splitting_meV": 0, "conduction_spin_splitting_coefficient_α_eV_Å": 0}, "structure": {"cell": {"a": 4.137, "c": 24.6}, "sites": [["Cs", "3a", 0, 0, 0], ["Rh", "3b", 0, 0, 0.5], ["Te", "6c", 0, 0, 0.2182]], "relaxed_in": "r²SCAN+rVV10", "starting_structure": "a calculated one from the Alexandria database"}, "ground_state": {"method": "r²SCAN+rVV10", "program": "dft", "energy_above_hull_meV_per_atom": 39, "magnetic_order": "none"}, "notes_on_the_results": {"notes": ["Without the coupling, neither edge is a threefold level that lies clear of the other bands, so no split-off energy is given."]}, "run_times": {"this_property": ["r²SCAN single point, 2 runs (4 atoms): 10 s (100 k-points) and 14 s (392 k-points) on 4 vCPUs (Intel Xeon).", "r²SCAN single point with band energies, 4 runs (4 atoms, 100 k-points): from 4 s (bands at 52 k-points) to 10 s (bands at 22 k-points) on 4 vCPUs (Intel Xeon), summing to 23 s.", "r²SCAN+SOC single point with band energies (4 atoms, 100 k-points, with a search for the band edges over many further k-points): 13 s on 16 vCPUs (Intel Xeon).", "Together these used 6.6 vCPU-minutes."]}}